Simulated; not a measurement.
{"formula": "UCrC2", "space_group": "Pnma", "property": "electric field gradients and quadrupole couplings", "method": {"name": "r²SCAN", "program": "dft", "known_error": "In our tests on 74 crystals, none a known magnet or with a U, 83 quadrupole couplings lay typically 10% from the measured ones, but small ones can be far off, and in four salts with nearly degenerate d orbitals Fe's Mössbauer splittings were mostly 1.6 to 3 times too large."}, "notes": ["The gradients are for atoms at rest. Vzz is the tensor's principal value of largest size. A coupling is the size of eQVzz/h, for the isotope's tabulated quadrupole moment Q (Stone, IAEA, INDC(NDS)-0833, 2021). A site's number counts its element's sites in the structure's order.", "Spin–orbit coupling is left out, which can move the gradients at and beside U. In our tests it moved some heavy elements' by next to nothing, and Bi's in Bi₂Se₃ by over half.", "The gradients are those of the magnetic state, whose order, uneven filling of the orbitals or slight distortion can give a site a gradient or an asymmetry that the structure's symmetry forbids. Where it makes a site's atoms differ, the largest is given. An NQR line leaves out the hyperfine field of that order, which would split it.", "The remaining notes are on the crystal's structure and ground state.", "r²SCAN puts the magnetic metals Cr, Fe and Co too low in energy beside many of their compounds, so one that has been made can seem unstable, most of all where that element is among its competing phases.", "In our tests against measurement, r²SCAN bound uranium's carbides too weakly, by 0.05 to 0.3 eV per atom, and most where they have least carbon.", "DFT can miss strong correlation in the 5f bands of uranium, so the real states at the Fermi level may be quite different.", "r²SCAN can give a metal moments that are too large, or that the real one lacks, and can choose the wrong order."], "caution": "Some of these results are doubtful; see the notes after them.", "structure": {"cell": {"a": 5.439, "b": 3.218, "c": 10.714}, "sites": [["U", "4c", 0.0806, 0.25, 0.1416], ["Cr", "4c", 0.422, 0.25, 0.9004], ["C", "4c", 0.1621, 0.25, 0.7523], ["C", "4c", 0.233, 0.25, 0.4885]], "relaxed_in": "r²SCAN", "starting_structure": "a calculated one from the Materials Project"}, "values": {"sites": {"U": {"Vzz_1e21_V_per_m2": null}, "Cr": {"Vzz_1e21_V_per_m2": 2.48, "asymmetry": 0.9, "Vzz_axis": "along b", "isotope": "53Cr", "quadrupole_coupling_size_MHz": 8.99, "highest_NQR_line_MHz": 5.07}, "C1": {"Vzz_1e21_V_per_m2": 0.94, "asymmetry": 0.46}, "C2": {"Vzz_1e21_V_per_m2": 0.46, "asymmetry": 0.65}}}, "ground_state": {"method": "r²SCAN", "program": "dft", "energy_above_hull_meV_per_atom": 15, "magnetic_order": "antiferromagnetic"}, "notes_on_the_results": {"notes": ["In 10²¹ V/m², Vzz comes out as −14.1 (asymmetry 0.70) at U. That isn't given as a value, since the f shell may be partly filled, and this calculation can't be relied on for which of its orbitals are filled.", "By Löwdin's projections, Cr's d orbitals hold 4.86 electrons, and dxy + dx²−y² − (dxz + dyz)/2 − dz² is −0.06, with z along the axis of Vzz. These counts move charge from anions to cations, so they compare only between sites with like neighbours, and to about 0.03 electron. A positive imbalance makes Vzz more positive, but uneven p orbitals, which aren't counted, often outweigh it.", "At C1 and C2, a coarser mesh of k-points may change the gradient by up to a quarter, or by 0.04 × 10²¹ V/m² where it is small.", "Where the asymmetry is near 1, Vzz's sign and axis say little.", "The remaining notes are on the crystal's structure and ground state.", "Learned potentials relaxed some other structures of this formula and put them higher, and DFT didn't calculate them, so one may still be lower.", "Spin–orbit coupling takes the ground state's density of states at the Fermi level from 0.42 to 0.60 per eV per atom. So large a change may come from a sharp peak, and is then unreliable."]}, "run_times": {"this_property": ["r²SCAN single point with electric field gradients, 2 runs (16 atoms, spin-polarised): 2.6 min (504 k-points) and 4.2 min (1,000 k-points) on 16 vCPUs (AMD EPYC).", "r²SCAN single point (16 atoms, 504 k-points, spin-polarised): 3.0 min on 16 vCPUs (AMD EPYC).", "Together these used 2.6 vCPU-hours."]}}